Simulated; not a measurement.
{"formula": "Ba3EuIr2O9", "space_group": "C2/c", "property": "relaxed structure and formation energy", "method": {"name": "r²SCAN", "program": "our DFT code", "known_error": "On oxides and halides in our tests, it missed measured formation enthalpies by 0.07 eV per atom and volumes by 1% on average. Its competing phases and elements may have used any of our builds. Put on one zero, their energies agreed within 0.13 meV per atom in nine of ten, but about one magnetic run in fifty ended in another state."}, "notes": ["A learned potential took the relaxation's first steps, and DFT finished it. No distortion of lower symmetry was looked for, except any that an order of spins or orbitals brings, so the crystal may be unstable against one.", "The values with spin–orbit coupling rest on a further run, with no atom moved and the spins started along c. All the others leave it out. In our tests on six compounds, our DFT code and VASP differed by 0.01 eV per atom on average in the coupling's effect on the formation energy.", "The hull is built from a list of measured and predicted phases of these elements, in the same method. Most of those were relaxed by a learned potential and then loosely by DFT, which in a few left the potential's cell as it was.", "In our tests the cohesive energies of 22 transition metals missed by 0.4 eV per atom on average, and a compound carries its elements' errors in proportion.", "A label such as Ba1 counts that element's sites, in the structure's order.", "The formation energy is relative to bcc Ba, distorted bcc Eu (antiferromagnetic in r²SCAN), fcc Ir and O₂ molecules.", "Our list of phases has no other structure of this formula, so none was compared.", "r²SCAN can make the volume of a compound of divalent Eu 5% too small. It also binds trivalent Eu too weakly, by about 0.6 eV for each Eu atom beyond its usual error, in our test against measurement.", "r²SCAN can choose the wrong magnetic order in a metal."], "caution": "Some of these results are doubtful; see the notes after them.", "values": {"formation_energy_eV_per_atom": -2.24, "energy_above_hull_meV_per_atom": 2, "cohesive_energy_eV_per_atom": 5.45, "band_gap_eV": 0.0, "states_at_fermi_level_per_eV_per_atom": 0.26, "unenhanced_sommerfeld_coefficient_mJ_per_K2_per_mol_of_atoms": 0.61, "density_g_per_cm3": 8.13, "volume_Å3_per_atom": 14.87, "magnetic_order": "ferromagnetic", "kind_of_order_is_decided_in_this_method": true, "net_moment_μB_per_formula_unit": 5.0, "formation_energy_with_spin_orbit_eV_per_atom": -2.257, "band_gap_with_spin_orbit_eV": 0.0, "states_at_fermi_level_with_spin_orbit_per_eV_per_atom": 0.38, "dimensions_of_bonding": 3, "is_polar": false, "nearest_neighbours_Å": {"Ir–O": 1.94, "Eu–O": 2.25, "Ba–O": 2.82}, "neighbours": {"Ba1 and Ba2": "12 O at 2.82 to 3.24 Å", "Eu": "6 O (4 at 2.25 and 2 at 2.26 Å) [EuO₆ octahedron]", "Ir": "6 O at 1.94 to 2.04 Å and 1 Ir at 2.48 Å [IrO₆ octahedron]", "O1 and O4": "2 Ir at 2.03 to 2.04 Å (75° apart) and 4 Ba at 2.82 to 3.01 Å", "O2, O3 and O5": "1 Ir at 1.94 to 1.95 Å, 1 Eu at 2.25 to 2.26 Å and 4 Ba at 2.84 to 3.24 Å"}, "shortest_distances_of_other_pairs_Å": {"Ba–Ir": 3.57, "Ba–Eu": 3.67}, "lowest_mixture_of_other_formulas": [{"formula": "Ba4EuIr3O12", "space_group": "C2/m", "share_of_atoms": 0.667, "formation_energy_eV_per_atom": -2.14, "structure_is_by_analogy": true}, {"formula": "Ba2EuIrO6", "space_group": "C2/m", "share_of_atoms": 0.333, "formation_energy_eV_per_atom": -2.447, "structure_is_by_analogy": true}], "energy_above_that_mixture_meV_per_atom": 2}, "structure": {"cell": {"a": 5.927, "b": 10.255, "c": 14.679, "beta": 91.03}, "sites": [["Ba", "4e", 0, 0.0012, 0.25], ["Ba", "8f", 0.0029, 0.3337, 0.5945], ["Eu", "4a", 0, 0, 0], ["Ir", "8f", 0.0078, 0.3335, 0.1656], ["O", "4e", 0, 0.4916, 0.25], ["O", "8f", 0.0187, 0.1786, 0.0895], ["O", "8f", 0.2135, 0.4115, 0.417], ["O", "8f", 0.2359, 0.2546, 0.2558], ["O", "8f", 0.2501, 0.0892, 0.9044]], "relaxed_in": "r²SCAN", "before_relaxation": {"source": "a guess, made by putting other elements into another crystal's structure, and relaxing or resizing it with learned potentials", "space_group": "C2/c", "cell": {"a": 5.95, "b": 10.268, "c": 14.645, "beta": 91.61}, "sites": [["Ba", "4e", 0, 0.0024, 0.25], ["Ba", "8f", 0.0032, 0.3338, 0.5968], ["Eu", "4a", 0, 0, 0], ["Ir", "8f", 0.0099, 0.3339, 0.1654], ["O", "4e", 0, 0.4943, 0.25], ["O", "8f", 0.0206, 0.1768, 0.0908], ["O", "8f", 0.2126, 0.4101, 0.4184], ["O", "8f", 0.2394, 0.2551, 0.2572], ["O", "8f", 0.248, 0.0894, 0.9042]]}}, "notes_on_the_results": {"notes": ["The states at the Fermi level are averaged over about 0.1 eV. Its bands overlap so little that this average may be what gives it most of them, so they and the Sommerfeld coefficient are only rough.", "Through its 12 O, Ba1 shares faces with 6 Ba, 2 Eu and 6 Ir, and corners with 12 Ba. Through its 12 O, Ba2 shares faces with 7 Ba, 3 Eu and 4 Ir, and corners with 9 Ba and 3 Ir. Through its 6 O, Eu shares faces with 8 Ba, and corners with 6 Ir. Through its 6 O, Ir shares faces with 7 Ba and 1 Ir, and corners with 3 Ba and 3 Eu.", "The relaxed crystal is itself among the listed phases, one built by analogy with a form of Ba₃SrIr₂O₉.", "Its Eu has a moment of about 6 μB, which marks it as trivalent, or nearly so. The real trivalent ion has no moment in its ground state, since its orbital moment, which is left out here, cancels its spin. r²SCAN also puts its one empty majority-spin 4f level at or just above the Fermi level, which closes any real gap or makes it far too narrow.", "It has no gap, as the valence and conduction bands overlap, by at least 0.08 eV. r²SCAN puts europium's filled 4f states too high, which often closes a gap, and then makes its magnetic order unreliable. In that functional the crystal's electrons nearly fill whole bands, so the real one may well be a semiconductor.", "With spin–orbit coupling it has no gap, as the valence and conduction bands, of both spins together, overlap by at least 0.04 eV. Without it there is none, as they overlap by at least 0.08 eV. The two overlaps come from different k-points, so a change in them needn't all be the coupling's."]}, "run_times": {"relaxation_and_ground_state": ["The learned potential PET-OMat, first guess at the structure, which DFT may not use (30 atoms): 11 s on 4 vCPUs (Intel Xeon).", "Our DFT code, r²SCAN single point, 17 runs (spin-polarised): from 18 s (30 atoms, 42 k-points, light settings) to 92 s (60 atoms, 24 k-points, light settings) on 16 vCPUs, summing to 12 min.", "Our DFT code, r²SCAN relaxation, 5 runs (30 atoms, spin-polarised): from 2.3 min (96 k-points, 6 steps) to 4.6 min (252 k-points, 2 steps) on 16 vCPUs (Intel Xeon), summing to 17 min.", "Our DFT code, r²SCAN single point with band energies, 4 runs (30 atoms, 252 k-points, spin-polarised): from 1.9 min (bands at 17 k-points) to 5.5 min (bands at 164 k-points) on 16 vCPUs (Intel Xeon), summing to 13 min.", "Our DFT code, r²SCAN single point with density of states (30 atoms, 42 k-points, 336-point k-mesh for the density of states, spin-polarised): 3.0 min on 16 vCPUs (Intel Xeon).", "Our DFT code, r²SCAN+SOC single point with density of states (30 atoms, 42 k-points, 336-point k-mesh for the density of states): 6.0 min on 16 vCPUs (Intel Xeon).", "Our DFT code, r²SCAN+SOC single point with band energies (30 atoms, 42 k-points, bands at 16 k-points): 3.1 min on 16 vCPUs (Intel Xeon).", "Together these used 14 vCPU-hours."]}}